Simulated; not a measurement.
{"material": "Cr(110) on TiAl-ended Ti₃AlC(001) (antiperovskite structure)", "family": "metal films on conducting carbides and nitrides", "design": {"metal": "Cr(110)", "substrate": "Ti3AlC(001):TiAl"}, "interface": "Cr(110) on TiAl-ended Ti₃AlC(001) (antiperovskite structure)", "metal_structure": "bcc", "model": "A clean film on a clean face, at 0 K. It is strained to a common cell with at least six of its atoms to a layer, and never to a smaller one or a multiple of that, even where the two lattices match, so it usually meets the face at many different sites. The work of adhesion is the work to part them, or twice the metal's surface energy if that is less. The contact angle follows from it by the Young–Dupré equation.", "method": "r²SCAN+rVV10 with PAW at 450 eV, in our DFT code. The learned potential PET-MAD searched for the face's reconstruction and the film's placing, and DFT relaxed the lowest that it found, with the ceramic's lower half held and the film's outer layers rigid. There is no dipole correction. Each material's crystal and surface energy, and an insulator's band edges, were calculated once beforehand, and aren't among this design's timed runs.", "check_against_measurements": {"summary": "The work of adhesion was compared with published wetting, mostly read at second hand (Samsonov 1980, Xiao 1996, Nicholas 1998, Frage 2002, and others). Nearly all is of liquid drops, whose works were divided by 0.78, the median ratio of the liquids' measured tensions to the calculated surface energies. Only six pairs on these crystals were scored, too few for a verdict. Changes between Ag, Cu, Co and Ni on TiN were 0.89 J/m² off, against 1.68 for predicting none. The one change of substrate was 2.7 J/m² off, against a single doubtful angle for Co on ZrN, so the least change is supported only for a change of metal. On TiN and TiC, Ag, Cu, Co and Sn came out 0.5 to 1.2 J/m² too high. Pairs that reacted in the laboratory or were disputed were left out, though some are allowed here, such as Co on TiC. The angle was not scored, and the height is unchecked. Those six are all on the rock salt structure. Two that were found later, Cu on Mo₂C and Ag on Ti₂SnC, were missed by 0.1 and 0.2 J/m². The second was calculated to wet fully, so its value is just twice silver's surface energy. The other structures are unchecked, as are films of Sb, Bi and compounds.", "properties": {"work of adhesion": {"bar": "missed, with an error in a change of 1.30 J/m² where at most 0.45 was allowed, on 4 independent changes where 8 were needed", "least_change_taken_as_resolved": "1.5 J/m²"}}}, "known_limit": "The work to part is the strained film's, while the metal's surface energy is the unstrained one. The contact angle, the cap on the work of adhesion and any interface energy therefore mix the two, and may be biased where the strain changes the film's area by over 5%, as it does in this cell. The size of that bias wasn't calculated.", "warnings": ["This face's ending names its highest atoms, or an ionic crystal's highest cation, which needn't make up its whole outer plane.", "This method makes chromium far too magnetic, with 2.4 to 2.8 μB inside test films and a lattice constant of 2.945 Å in our DFT code, and 2.7 μB and 2.950 Å for the crystal in VASP, against a measured 0.62 μB and 2.884 Å (as quoted by Harris-Lee et al. 2021, arXiv:2103.02532). Held nonmagnetic, in cells of other strains, its surface energy was a quarter higher, and its work to part about 0.1 J/m² higher on three oxides and 1.0 higher on one nitride. So its values needn't be real chromium's.", "The pair was screened for reactions by a potential with no spin, which can miss this metal's."], "work_of_adhesion_J_per_m2": 3.33, "work_to_part_J_per_m2": 3.33, "work_to_part_before_sides_relax_J_per_m2": 3.45, "work_to_part_by_PET_MAD_J_per_m2": 3.78, "given_back_as_sides_relax_J_per_m2": {"film": 0.06, "ceramic": 0.06}, "contact_angle_degrees": 86, "metal_surface_energy_J_per_m2": 3.13, "ceramic_surface_energy_mean_of_both_faces_J_per_m2": 2.25, "first_layer_above_highest_ceramic_atom_angstrom": 2.26, "first_layer_to_nearest_ceramic_atom": {"Cr–Ti": {"least_angstrom": 2.55, "mean_angstrom": 2.86, "film_atoms": 8, "film_atoms_near_the_least": 5, "near_means_within_angstrom": 0.35}, "Cr–Al": {"least_angstrom": 2.6, "mean_angstrom": 2.92, "film_atoms": 8, "film_atoms_near_the_least": 5, "near_means_within_angstrom": 0.35}, "Cr–C": {"least_angstrom": 4.57, "mean_angstrom": 4.73, "film_atoms": 8, "film_atoms_near_the_least": 6, "near_means_within_angstrom": 0.35}}, "in_the_top_angstrom_of_a_cell_of_the_bare_face": "1 Ti and 1 Al", "area_angstrom2": 51.9, "film_principal_strains": [0.0595, -0.0011], "angle_as_laid_between_film_shortest_in_plane_bond_and_face_shortest_repeat_degrees": 11.3, "k_mesh": [5, 3, 1], "crystals": ["Ti₃AlC is indexed in Pm-3m, with a = 4.160 Å, as DFT relaxed it. It started from the Materials Project's entry mp-3271, which PET-MAD relaxed first."], "structure_relaxed_by_PET_MAD": {"cell_angstrom": [[4.16, 4.16, 0.0], [-8.321, 4.16, 0.0], [0.0, 0.0, 25.416]], "elements": ["Ti", "Ti", "Ti", "Al", "Al", "Al", "Ti", "Ti", "Ti", "Ti", "Ti", "Ti", "C", "C", "C", "Ti", "Ti", "Ti", "Al", "Al", "Al", "Ti", "Ti", "Ti", "Ti", "Ti", "Ti", "C", "C", "C", "Cr", "Cr", "Cr", "Cr", "Cr", "Cr", "Cr", "Cr", "Cr", "Cr", "Cr", "Cr", "Cr", "Cr", "Cr", "Cr", "Cr", "Cr", "Cr", "Cr", "Cr", "Cr", "Cr", "Cr", "Cr", "Cr", "Cr", "Cr", "Cr", "Cr", "Cr", "Cr"], "positions_angstrom": [[-2.167, 1.904, 11.94], [-2.248, 6.172, 11.933], [2.308, 2.316, 11.984], [-4.224, 4.064, 11.925], [4.389, 4.397, 11.935], [-0.114, 4.092, 11.929], [-2.094, 4.147, 9.834], [-6.234, 4.17, 9.803], [2.085, 4.164, 9.778], [-4.179, 2.064, 9.832], [-4.161, 6.239, 9.776], [0.003, 2.087, 9.797], [-2.09, 2.071, 9.835], [-2.094, 6.237, 9.831], [2.095, 2.101, 9.857], [-2.08, 2.08, 7.746], [-2.08, 6.241, 7.746], [2.08, 2.08, 7.746], [-4.16, 4.16, 7.746], [0.0, 0.0, 7.746], [0.0, 4.16, 7.746], [-2.08, 4.16, 5.813], [-6.241, 4.16, 5.813], [2.08, 4.16, 5.813], [-4.16, 2.08, 5.815], [-4.16, 6.241, 5.815], [-0.0, 2.08, 5.815], [-2.08, 2.08, 5.5], [-2.08, 6.241, 5.5], [2.08, 2.08, 5.5], [3.292, 6.302, 14.022], [0.013, 9.481, 14.128], [5.283, 8.375, 14.131], [-2.055, 7.494, 14.014], [3.561, 3.606, 14.131], [0.316, 6.51, 13.941], [5.654, 5.698, 14.166], [2.306, 8.67, 13.934], [4.646, 4.685, 15.975], [1.51, 7.761, 15.9], [6.741, 6.78, 15.993], [-0.599, 5.709, 15.9], [2.041, 5.23, 15.943], [-1.044, 8.319, 15.93], [4.117, 7.316, 15.933], [1.029, 10.402, 15.938], [3.084, 6.245, 17.833], [-0.036, 9.366, 17.833], [5.164, 8.326, 17.833], [-2.116, 7.286, 17.833], [3.604, 3.645, 17.833], [0.484, 6.765, 17.833], [5.684, 5.725, 17.833], [2.564, 8.846, 17.833], [4.644, 4.685, 19.916], [1.524, 7.806, 19.916], [6.724, 6.765, 19.916], [-0.556, 5.725, 19.916], [2.044, 5.205, 19.916], [-1.076, 8.326, 19.916], [4.124, 7.286, 19.916], [1.004, 10.406, 19.916]]}, "structure_relaxed_by_DFT": {"cell_angstrom": [[4.16, 4.16, 0.0], [-8.321, 4.16, 0.0], [0.0, 0.0, 25.416]], "elements": ["Ti", "Ti", "Ti", "Al", "Al", "Al", "Ti", "Ti", "Ti", "Ti", "Ti", "Ti", "C", "C", "C", "Ti", "Ti", "Ti", "Al", "Al", "Al", "Ti", "Ti", "Ti", "Ti", "Ti", "Ti", "C", "C", "C", "Cr", "Cr", "Cr", "Cr", "Cr", "Cr", "Cr", "Cr", "Cr", "Cr", "Cr", "Cr", "Cr", "Cr", "Cr", "Cr", "Cr", "Cr", "Cr", "Cr", "Cr", "Cr", "Cr", "Cr", "Cr", "Cr", "Cr", "Cr", "Cr", "Cr", "Cr", "Cr"], "positions_angstrom": [[-2.12, 2.0, 11.918], [-2.155, 6.206, 11.914], [2.152, 2.157, 11.984], [-4.194, 4.093, 11.839], [4.261, 4.259, 11.853], [-0.076, 4.124, 11.84], [-2.076, 4.151, 9.815], [-6.251, 4.159, 9.823], [2.07, 4.156, 9.833], [-4.17, 2.084, 9.815], [-4.165, 6.231, 9.832], [-0.003, 2.07, 9.823], [-2.091, 2.074, 9.828], [-2.087, 6.231, 9.827], [2.081, 2.082, 9.858], [-2.08, 2.08, 7.746], [-2.08, 6.241, 7.746], [2.08, 2.08, 7.746], [-4.16, 4.16, 7.746], [0.0, 0.0, 7.746], [0.0, 4.16, 7.746], [-2.08, 4.16, 5.813], [-6.241, 4.16, 5.813], [2.08, 4.16, 5.813], [-4.16, 2.08, 5.815], [-4.16, 6.241, 5.815], [-0.0, 2.08, 5.815], [-2.08, 2.08, 5.5], [-2.08, 6.241, 5.5], [2.08, 2.08, 5.5], [3.256, 6.276, 14.245], [0.002, 9.486, 14.221], [5.299, 8.348, 14.227], [-2.072, 7.446, 14.235], [3.647, 3.679, 14.315], [0.493, 6.782, 14.164], [5.745, 5.774, 14.409], [2.599, 8.835, 14.164], [4.704, 4.731, 16.364], [1.585, 7.844, 16.279], [6.792, 6.819, 16.358], [-0.504, 5.773, 16.278], [2.103, 5.263, 16.307], [-1.002, 8.37, 16.323], [4.182, 7.345, 16.326], [1.076, 10.451, 16.304], [3.145, 6.292, 18.375], [0.024, 9.413, 18.375], [5.225, 8.372, 18.375], [-2.056, 7.332, 18.375], [3.665, 3.692, 18.376], [0.544, 6.812, 18.376], [5.745, 5.772, 18.376], [2.625, 8.892, 18.376], [4.705, 4.732, 20.458], [1.585, 7.852, 20.458], [6.785, 6.812, 20.458], [-0.496, 5.772, 20.458], [2.105, 5.252, 20.458], [-1.016, 8.372, 20.458], [4.185, 7.332, 20.458], [1.064, 10.453, 20.458]]}, "run_times": ["search of a film's placings with PET-MAD (62 atoms): 53 s on 16 vCPUs (AMD EPYC).", "r²SCAN+rVV10 relaxation of a slab in our DFT code, 7 runs (30 to 62 atoms): 28 to 922 s each on 16 vCPUs (AMD EPYC, Intel Xeon)."]}